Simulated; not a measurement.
{"formula": "ZrAu6In", "space_group": "Pmm2", "property": "orbital make-up of the electronic states", "method": {"name": "r²SCAN, with Löwdin's projections of the states", "program": "our DFT code", "known_error": "In our tests on 61 crystals, our DFT code and VASP agreed within 0.05 eV on a centre and 1 point on a share nine times in ten, but another choice of orbitals often changes a share by 10 to 60% of itself, and typically moves a centre by 0.1 eV, or by 0.3 for an early metal's d and 0.7 for a metal's p."}, "notes": ["Our DFT code projects the states on free atoms' orbitals, made orthogonal by Löwdin's method, and our own script averages over energy, so counts and shares are approximate.", "A shell's centre is the mean energy of the middle 80% of its filled states, over all its element's atoms, and its marks are the means around their 10% and 90% points. Its count includes its share of the bonds, so a formally empty shell has one too.", "Energies are from the Fermi level, and states are counted down to −12 eV, or −17 for Zr 4d, In 5s and In 5p. A shell may have gaps between its marks, so its centre is a mean and needn't be a level. Weight in a distant band can pull a mark far out, and the centre too.", "Densities of states are of both spins, and are converged to about 5%, except beside narrow peaks and in dips. Those at the Fermi level are averaged over about 0.1 eV, so beside a steep edge they take in its tail.", "The rest of the states lies in shells that aren't named, such as most elements' outer s, or in no orbital, as between the atoms. Most metals' empty p shells aren't projected on, so their neighbours' counts and shares take in part of that weight.", "These states are calculated without spin–orbit coupling, which would split Au 5d and In 5p."], "structure": {"cell": {"a": 4.911, "b": 5.908, "c": 5.051}, "sites": [["Zr", "1a", 0, 0, 0], ["Au", "1b", 0, 0.5, 0.0024], ["Au", "1c", 0.5, 0, 0.6946], ["Au", "2g", 0, 0.2501, 0.4999], ["Au", "2h", 0.5, 0.245, 0.1837], ["In", "1d", 0.5, 0.5, 0.6837]], "relaxed_in": "r²SCAN", "starting_structure": "a calculated one from the Open Quantum Materials Database"}, "values": {"filled_shells": {"Zr 4d": {"electrons_per_atom": 3.1, "centre_eV": -3.06, "lower_mark_eV": -6.7, "upper_mark_eV": -0.3}, "Au 5d": {"electrons_per_atom": 9.6, "centre_eV": -4.92, "lower_mark_eV": -6.6, "upper_mark_eV": -3.2}, "In 5s": {"electrons_per_atom": 1.3, "centre_eV": -6.53, "lower_mark_eV": -9.3, "upper_mark_eV": -1.1}, "In 5p": {"electrons_per_atom": 2.5, "centre_eV": -4.34, "lower_mark_eV": -7.6, "upper_mark_eV": -0.8}}, "states_at_the_fermi_level_per_eV_per_atom": 0.4, "mean_states_per_eV_per_atom_in_ranges_from_the_fermi_level": {"−1.5 to 0 eV": 0.35, "−0.3 to 0 eV": 0.36, "0 to 0.3 eV": 0.43, "0 to 1.5 eV": 0.44}, "shares_at_the_fermi_level_percent": {"Zr 4d": 35, "Au 5d": 17, "In 5p": 6, "In 5s": 4, "the rest": 37}, "states_at_the_fermi_level_per_eV_per_atom_of_its_element": {"Zr 4d": 1.14, "Au 5d": 0.091, "In 5s": 0.13, "In 5p": 0.2}}, "ground_state": {"method": "r²SCAN", "program": "our DFT code", "energy_above_hull_meV_per_atom": 54, "magnetic_order": "none"}, "notes_on_the_results": {"notes": ["Within 1.5 eV of the Fermi level the density of states, per eV and atom and averaged over about 0.1 eV, is highest (0.54) at the upper end of that range. Within 1.5 eV of the Fermi level it is lowest (0.27) at −0.70 eV."]}, "run_times": {"this_property": ["Our DFT code, r²SCAN single point with density of states (8 atoms, 294 k-points, 2,002-point k-mesh for the density of states): 57 s on 16 vCPUs (Intel Xeon)."]}}